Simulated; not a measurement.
{"formula": "BaYAuS3", "space_group": "Cmcm", "property": "point defect", "of": {"defect": "Y vacancy"}, "method": {"name": "HSE06 supercell at one k-point, with the atoms held where r²SCAN left them after a search in PBEsol, and corrected for its size", "program": "VASP 6.6.1, with our DFT code for the band gap and the permittivities, and pydefect 0.10.1 for the correction"}, "notes": ["Each charge's spin was chosen at a k-point that splits degenerate levels, and in PBEsol unless another came close there, so a higher one may be the true one. Only the nearest neighbours are listed, so longer bonds may be left out.", "The remaining notes are on the crystal's structure and ground state.", "The gap in r²SCAN is typically 20 to 30% too narrow, by our tests."], "caution": "Some of these results are doubtful; see the notes after them.", "values": {"host_band_gap_eV": 2.48, "stable_charges": null, "transition_levels": [{"charges": "+1/-1", "above_valence_band_eV": null, "below_conduction_band_eV": null}, {"charges": "-1/-2", "above_valence_band_eV": 0.52, "below_conduction_band_eV": 1.96}, {"charges": "-2/-3", "above_valence_band_eV": 0.56, "below_conduction_band_eV": 1.92}]}, "structure": {"cell": {"a": 4.102, "b": 13.726, "c": 10.343}, "sites": [["Ba", "4c", 0, 0.2541, 0.25], ["Y", "4a", 0, 0, 0], ["Au", "4c", 0, 0.5402, 0.25], ["S", "4c", 0, 0.9249, 0.25], ["S", "8f", 0, 0.3651, 0.5483]], "relaxed_in": "r²SCAN", "starting_structure": "a calculated one from the Open Quantum Materials Database"}, "ground_state": {"method": "r²SCAN", "program": "our DFT code", "energy_above_hull_meV_per_atom": 72, "magnetic_order": "none"}, "notes_on_the_results": {"notes": ["By its imaginary polar vibration the perfect crystal would distort at 0 K, and these numbers are for the undistorted form.", "Charges from +1 to −3 were calculated, in a supercell of 60 atoms whose images lie 10.3 Å apart. There, at one mean-value k-point, away from Γ, VASP relaxed 33 defect structures with PBEsol, and then, with r²SCAN, the best at each charge that the defect held. A relaxation stops, often at its first step in the second functional, once it is predicted to gain under 4 meV more in the first or 8 meV in the second, and that gain is counted. One that runs out of steps may have up to 50 meV left. The size correction (after Kumagai and Oba) uses a static permittivity taken as 14 to 28 by axis. In our DFT code's perturbation theory with r²SCAN a polar vibration is imaginary, at 24i cm⁻¹, so the crystal has no static permittivity of its own, and that vibration is taken as real and very soft.", "VASP then ran HSE06 on five of the defect's structures and on the perfect cell, with the atoms held. Those are the states that were stable in r²SCAN or might become so, and the hybrid hasn't tested any other charge. The valence-band top is the perfect cell's highest level, moved by r²SCAN's step from its k-point to the true top, and the gap of 2.5 eV is HSE06's by our DFT code. These values leave out spin–orbit coupling, which narrows the ground state's gap by 0.02 eV.", "A hybrid can put a charge's structures and spins in another order than r²SCAN does, and tends to favour bonds between anions. So any other one that r²SCAN had relaxed was to be repeated too, if by r²SCAN's differences of energy it would come within 0.2 eV of being stable in HSE06, or within 0.8 eV where it has more such bonds than r²SCAN's choice. That added four runs, at a charge of +1, 0 and −1. For the charge of 0, a state with one more such bond lies 0.03 eV below the first one that HSE06 ran, and takes its place. r²SCAN had put it 0.23 eV above its own choice. For the charge of −1, a state with one more such bond lies 0.27 eV below the first one that HSE06 ran, and takes its place. r²SCAN had put it 0.34 eV above its own choice.", "As the Fermi level rises through the gap, the defect's charge seems to go from +1 to −1, then −2, then −3. (+1/−1) isn't settled: at a charge of 0, its hole might trap itself in so polar a crystal, and no distortion that would trap it was calculated. Whatever that state's energy, the charges +1 and −1 cross 0.13 eV above the valence-band top and 2.35 eV below the conduction-band bottom, so the acceptor level is at least that deep. The charge of +1 may not be stable at all, since the state at a charge of 0 may lie lower. (−1/−2) lies 0.52 eV above the valence-band top and 1.96 eV below the conduction-band bottom. (−2/−3) lies 0.56 eV above the valence-band top and 1.92 eV below the conduction-band bottom.", "Counting from the valence-band top, the study from r²SCAN's energies, in the same gap, has (+1/−1) unsettled at 0.17 eV; (−1/−2) at 0.48 eV; (−2/−3) at 0.74 eV.", "At a charge of −3, one Au atom nearby moves 1.4 Å towards the site, and then has 2 S at 2.34 Å and 1 Au at 2.81 Å, while 3 other Au atoms move 1.2 to 1.3 Å towards the site. At a charge of −2, with one unpaired electron and 46% of the atoms' spin on four Au, one Au atom nearby moves 1.3 Å towards the site, and then has 2 S at 2.33 Å and 1 Au at 2.82 Å, while 3 other Au atoms move 1.2 to 1.3 Å towards the site. At a charge of −1, one Au atom nearby moves 1.4 Å towards the site, and then has 2 S at 2.31 Å, while one other Au atom moves 1.4 Å towards the site, and two S have formed a bond of 2.11 Å. At a charge of +1, with two unpaired electrons and 68% of the atoms' spin on two Au and two S, one Au atom nearby moves 1.0 Å towards the site, and then has 4 S at 2.34 to 2.51 Å, while 3 other Au atoms move 0.6 to 0.9 Å towards the site.", "At a charge of −1 or above, the vacancy's holes can bond the anions around it in many ways. So further starting structures brought those anions together, or moved one towards the empty site. The most promising new structures, if any, were also relaxed in r²SCAN, and count where it finds them clearly lower. A still lower one isn't ruled out. Not every starting structure settled in the search for a distortion that traps a hole at a charge of −3, so a lower state at a charge of −2 may have been missed.", "These further numbers aren't settled. By HSE06's own states, at +1, 0, −1, −2 and −3, (0/−1) lies 0.23 eV inside the valence band.", "The charge −2 is stable by only 0.02 eV, which is within this method's error, so it may not be stable at all. HSE06 often makes so wide a gap too narrow, by a few tenths of an eV or, in the widest, by over 2 eV, so levels may lie further from one edge or both than is given, and one just inside the true gap may be missed."], "on_the_method": {"known_error": "This sort of defect wasn't checked systematically, but donors' levels deeper than 0.1 eV were 0.3 eV from measured ones on average, and anion vacancies' 0.5 eV."}}, "run_times": {"this_property": ["Our DFT code, r²SCAN single point (12 atoms, 48 k-points): 8 s on 4 vCPUs (AMD EPYC).", "Our DFT code, HSE06 single point with band energies (12 atoms, 48 k-points, bands at 1 k-point): 95 s on 16 vCPUs (AMD EPYC).", "Our DFT code, r²SCAN single point with band energies (12 atoms, 96 k-points, bands at 4 k-points): 12 s on 4 vCPUs (AMD EPYC).", "Our DFT code, r²SCAN DFPT Γ-point phonons, permittivity and Born charges with their ground state (12 atoms, 81 k-points, further k-points of its own for the field's response): 53 s on 16 vCPUs (AMD EPYC).", "Our DFT code, r²SCAN DFPT Γ-point phonons with their ground state (12 atoms, 288 k-points): 2.0 min on 16 vCPUs (AMD EPYC).", "pydefect, finite-size charge corrections, 48 runs: 2 to 6 s each on 4 vCPUs, summing to 2.2 min.", "Its runs, timed or not, include those on the perfect crystal, and the semilocal search for the defect's structures."]}}